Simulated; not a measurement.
{"formula": "Ni4Si", "space_group": "I4/m", "property": "relaxed structure and formation energy", "method": {"name": "r²SCAN", "program": "dft", "known_error": "On alloys and other crystals with few anions or none in our tests, it missed measured formation enthalpies by 0.05 eV per atom and volumes by 1.5% on average. Its competing phases and elements may have used one too. Put on one zero, their energies agreed within 0.13 meV per atom in nine of ten, but about one magnetic run in fifty ended in another state."}, "notes": ["A learned potential took the relaxation's first steps, and DFT finished it. No distortion of lower symmetry was looked for, except any that an order of spins or orbitals brings, so the crystal may be unstable against one.", "The hull is built from a list of measured and predicted phases of these elements, in the same method. Most of those were relaxed by a learned potential and then loosely by DFT, which in a few left the potential's cell as it was.", "In our tests the cohesive energies of 22 transition metals missed by 0.4 eV per atom on average, and a compound carries its elements' errors in proportion.", "The states at the Fermi level are averaged over about 0.1 eV.", "The formation energy is relative to ferromagnetic fcc Ni and diamond Si.", "Our list of phases has no other structure of this formula, so none was compared."], "caution": "Some of these results are doubtful; see the notes after them.", "structure": {"cell": {"a": 5.425, "c": 3.542}, "sites": [["Ni", "8h", 0.1995, 0.3971, 0], ["Si", "2a", 0, 0, 0]], "relaxed_in": "r²SCAN", "before_relaxation": {"source": "a calculated one from the Alexandria database", "space_group": "I4/m", "cell": {"a": 5.483, "c": 3.59}, "sites": [["Ni", "8h", 0.1994, 0.3965, 0], ["Si", "2a", 0, 0, 0]]}}, "values": {"formation_energy_eV_per_atom": -0.292, "energy_above_hull_meV_per_atom": 57, "cohesive_energy_eV_per_atom": 4.95, "band_gap_eV": 0.0, "states_at_fermi_level_per_eV_per_atom": 0.88, "unenhanced_sommerfeld_coefficient_mJ_per_K2_per_mol_of_atoms": 2.08, "density_g_per_cm3": 8.37, "volume_Å3_per_atom": 10.42, "magnetic_order": "none", "kind_of_order_is_decided_in_this_method": false, "list_of_orders": [{"order": "no moments", "energy_meV_per_magnetic_atom": -0.2}, {"order": "parallel spins (0.2 μB on Ni)", "energy_meV_per_magnetic_atom": 0}], "dimensions_of_bonding": 3, "is_polar": false, "nearest_neighbours_Å": {"Ni–Si": 2.41}, "neighbours": {"Ni": "3 Si (1 at 2.41 and 2 at 2.47 Å) and 9 Ni (3 at 2.44, 2 at 2.45 and 4 at 2.47 Å) [cuboctahedron]", "Si": "12 Ni (4 at 2.41 and 8 at 2.47 Å) [cuboctahedron]"}, "shortest_distances_of_other_pairs_Å": {"Si–Si": 3.54}, "lowest_mixture_of_other_formulas": [{"formula": "Ni3Si", "space_group": "Pm-3m", "share_of_atoms": 0.8, "formation_energy_eV_per_atom": -0.437, "structure_is_from": "the Materials Project"}, {"formula": "Ni", "share_of_atoms": 0.2}], "energy_above_that_mixture_meV_per_atom": 57}, "notes_on_the_results": {"notes": ["The relaxed crystal is itself among the listed phases, one from Alexandria.", "The magnetic order is undecided, since the lowest states are too close to rank with confidence. One of them has a net moment of 0.7 μB per formula unit, and the values are for another.", "This is the lowest state found from eight collinear starts. The list's distances and energies, per Ni, are from rougher runs with fewer k-points, on the structure relaxed from parallel spins. With the two compared states relaxed and with the full k-points, this state lies 1.2 meV per Ni below parallel spins."]}, "run_times": {"relaxation_and_ground_state": ["The learned potential PET-OMat, first guess at the structure, which DFT may not use (5 atoms): 9 s on 4 vCPUs (Intel Xeon).", "r²SCAN single point, 11 runs: from 6 s (5 atoms, 180 k-points, spin-polarised) to 30 s (5 atoms, 2,048 k-points, spin-polarised) on 4 vCPUs (AMD EPYC), summing to 2.7 min.", "r²SCAN single point (10 atoms, 432 k-points, spin-polarised, light settings): 9 s on 16 vCPUs (AMD EPYC).", "r²SCAN relaxation (5 atoms, 768 k-points, spin-polarised, 6 steps): 7 s on 16 vCPUs (AMD EPYC).", "r²SCAN relaxation (5 atoms, 768 k-points, 7 steps): 10 s on 4 vCPUs (AMD EPYC).", "r²SCAN single point with band energies (5 atoms, 864 k-points, bands at 537 k-points): 14 s on 4 vCPUs (AMD EPYC).", "Together these used 17 vCPU-minutes."]}}